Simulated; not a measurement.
{"property": "structure and energy of a dislocation's core", "host": "ZnSe", "host_structure": "zinc-blende", "dislocation": "90° Shockley partial", "burgers_vector": "1/6⟨112⟩, 2.31 Å long", "line": "⟨110⟩", "glide_plane": "{111}", "form": "Se core: glide set, unreconstructed; Zn core: another bonding, which relaxed from the start 'glide set, with the double-period reconstruction', split or spread over 7 Å", "series": "The 90° Shockley partial by host and by form, and the dislocations of ZnSe.", "cell": "A periodic cell of 288 atoms, 8.0 Å long along the line, has two straight dislocations of opposite sign, joined by a ribbon of intrinsic stacking fault. Each lies 19 Å from the nearest other, and the cell was strained to cancel its mean stress, except along the line. The two cores are chemically unlike, and can carry opposite charges, which shifts each one's electrostatic potential.", "method": "Plane-wave PAW DFT, at 0 K, with no vibrations or spin–orbit coupling. Every run has a cutoff of 330 eV (the middle of its fade, and below the program's default for many elements), with the DFT code's larger frozen core for Se, and Gaussian smearing of 0.01 eV. r²SCAN relaxed the structures, at its own lattice. The values in HSE06 and a dielectric-dependent r²SCAN hybrid (15.6% exact exchange, which is 1/ε∞ in r²SCAN) are single points on those. Each supercell's energy follows the DFT code's search for lower electronic states, magnetic ones included. Forces are under 0.005 eV/Å on a 1×1×2 k-mesh that is shifted by a quarter step. The final energies and bands are on Γ-centred meshes, of 1×1×6 in r²SCAN, and 1×1×4 in HSE06 and the dielectric-dependent r²SCAN hybrid.", "search": "Classical potentials, fitted to other crystals of this sort or to this one, relaxed 708 starts from elasticity, some after heating. DFT relaxed 3 of their low or well-known forms. The learned potential PET-MAD then relaxed 320 random leaps from the lowest, and DFT relaxed 2 of its other forms. Only neutral, stoichiometric cells of this period were tried.", "definition": "Energies are for each Å of one dislocation, as the mean of the two. The excess is over the same atoms in the perfect crystal, and depends on this cell. The core's energy is that less the array's anisotropic elastic energy and the fault's, such that a lone dipole of width d along x has 2 E_core + 2 K ln(d/b) + γd. So it depends on the choice of b as the core's radius. The excess volume is the cell's over the crystal's for the same atoms, at the crystal's length along the line. Forms are compared by the core's energy, with r²SCAN's elastic and fault energies in every method.", "known_errors": "This kind of calculation missed its check against measurements. Only 4 of 11 HSE06 level depths were within a factor of 1.5 (median error 61%), and those of partials in CdTe, ZnSe and GaN, which charge each other in these cells, were 680–850% too deep. r²SCAN matched 9 of 11 imaged forms, no better than guessing, missing AlN's edge and GaN's mixed core. Two spacings in CdTe were 1% and 11% too wide. Energies and bond lengths are unchecked. For the lowest forms of 12 partials and Lomer dislocations, a cell with 1.8 times the atoms changed the core's energy by 0.005 eV/Å (2%) on average, and the array's HSE06 gap by 0.05 eV (5%). Split and metallic cores can change several times as much. In 19 random cases, twice as many leaps from another seed found a lower form twice, by up to 0.015 eV/Å (4%), and once missed the first search's, by 0.07 eV/Å (12%). In 58 tests of r²SCAN, PBEsol and RPBE on small cells, these settings gave forces within 0.5% of those at 600 eV with the default cores.", "doubts": ["Some of these results are doubtful; see the notes after them."], "excess_energy_eV_per_ang": {"r²SCAN": 0.506, "HSE06": 0.507, "dielectric-dependent r²SCAN hybrid": 0.524}, "in_r²SCAN": {"core_energy_eV_per_ang": 0.262, "elastic_energy_eV_per_ang": 0.232, "prefactor_K_eV_per_ang": 0.116, "fault_energy_mJ_per_m2": 19, "excess_volume_ang3_per_ang": 1.6, "crystal": {"lattice_ang": {"a": 5.667}, "stiffness_GPa": {"C11": 90, "C12": 53, "C44": 41}}}, "forms": {"energy_over_r²SCAN's_lowest_form_eV_per_ang": {"Se core: glide set, unreconstructed; Zn core: another bonding, which relaxed from the start 'glide set, with the double-period reconstruction', split or spread over 7 Å": {"r²SCAN": 0.0, "HSE06": 0.0, "dielectric-dependent r²SCAN hybrid": 0.0}, "glide set, unreconstructed": {"r²SCAN": 0.004, "HSE06": 0.005, "dielectric-dependent r²SCAN hybrid": 0.005}}, "agreement": "No method puts another form more than 0.005 eV/Å below r²SCAN's lowest.", "caution": "Some of these results are doubtful; see the notes after them.", "starts_that_gave_no_form_of_their_own": {"glide set, with the single-period reconstruction": "It became like the form: glide set, unreconstructed."}, "notes_on_the_results": {"caution": ["The forms' two cores ended from 19 to 21 Å apart along x. The elastic term makes up for that only roughly: one 60° core of Si differed by 0.06 eV/Å (18%) between 17 and 21 Å."]}}, "Kohn_Sham_levels": {"about": "In eV above the perfect crystal's valence edge, as the potential at the atoms farthest from the cores places it, and at the mesh's k-points. They include the shifts from the array's strain and its fault. Where has_gap is false, bands overlap or are partly filled. bands has up to four filled and four empty ones that reach into the gap (in a magnetic cell each is one spin's), each as its lowest and highest level, its filling, and at its end nearest mid-gap its shares within 2.3 bonds of the Se core and the Zn core (where an even spread gives 0.11).", "r²SCAN": {"crystal's_gap": 1.88, "highest_filled_level": 1.34, "lowest_empty_level": 1.59, "has_gap": true}, "HSE06": {"crystal's_gap": 2.42, "highest_filled_level": 1.46, "lowest_empty_level": 2.09, "has_gap": true, "bands": [[0.46, 0.57, 1.0, 0.95, 0.0], [0.5, 0.64, 1.0, 0.81, 0.0], [0.9, 1.26, 1.0, 0.96, 0.0], [1.26, 1.46, 1.0, 0.92, 0.0], [2.09, 2.94, 0.0, 0.02, 0.48]]}, "dielectric-dependent r²SCAN hybrid": {"crystal's_gap": 2.83, "highest_filled_level": 1.49, "lowest_empty_level": 2.46, "has_gap": true}}, "structure_in_r²SCAN": {"about": "z is along the line, and y normal to {111}. The atoms nearest to a core are given as element, x, y and z in Å from its middle, and Löwdin charge in e (less the cell's mean). Atoms count as bonded within 1.2 times the crystal's bond, and like ones that share no unlike neighbour within 1.22 times their covalent radii's sum and 1.4 bonds (1.5 if both lack a neighbour). A core is named after the element of most of its oddly bonded atoms.", "cell_ang": [[19.74, -19.72, 0.0], [21.88, 19.72, 0.0], [0.0, 0.0, 8.01]], "Se core": {"period_ang": 4.01, "in_8.01_ang_of_line": {"rings_of_3_4_5_or_7_atoms": {}, "atoms_without_their_four_usual_neighbours": {"Se bonded to 3 Zn": 4}}, "shortest_and_longest_bonds_ang": {"Zn–Se": [2.36, 2.59]}, "least_and_greatest_bond_angle_deg": [97, 121], "least_and_greatest_Voronoi_volume_percent_over_the_crystal's": [-3.2, 7.3], "atoms": ["Se -1.31 -0.21 4.02 -1.11", "Se -1.31 -0.21 0.01 -1.11", "Se 1.55 -0.25 2.01 -1.11", "Se 1.55 -0.25 6.02 -1.11", "Zn -2.34 0.51 6.02 1.14", "Zn -2.34 0.51 2.01 1.14", "Zn 2.54 0.49 4.02 1.15", "Zn 2.55 0.49 0.01 1.15", "Zn -1.55 -2.56 0.01 1.15", "Zn -1.55 -2.56 4.02 1.15", "Zn 1.79 -2.60 6.02 1.15", "Zn 1.79 -2.60 2.01 1.15", "Se -1.80 3.04 6.02 -1.14", "Se -1.80 3.04 2.01 -1.14", "Se -0.49 -3.52 2.01 -1.17", "Se -0.49 -3.52 6.02 -1.17", "Se 1.91 3.00 4.02 -1.14", "Se 1.91 3.00 0.01 -1.14", "Zn 0.63 3.67 6.02 1.15", "Zn 0.63 3.67 2.01 1.15", "Se 2.90 -3.53 4.02 -1.16", "Se 2.90 -3.53 0.01 -1.16"]}, "Zn core": {"period_ang": 8.01, "in_8.01_ang_of_line": {"rings_of_3_4_5_or_7_atoms": {}, "atoms_without_their_four_usual_neighbours": {"Zn bonded to 3 Se": 4}}, "shortest_and_longest_bonds_ang": {"Zn–Se": [2.34, 2.61]}, "least_and_greatest_bond_angle_deg": [90, 123], "least_and_greatest_Voronoi_volume_percent_over_the_crystal's": [-4.1, 13.9], "atoms": ["Zn -0.09 0.31 6.01 1.11", "Zn -0.09 0.31 2.02 1.11", "Se 0.46 -0.87 4.02 -1.14", "Se -0.56 -0.87 0.01 -1.15", "Se -0.13 2.65 6.03 -1.15", "Se -0.13 2.65 2.01 -1.15", "Zn 2.87 0.03 4.02 1.14", "Zn -2.99 0.09 0.01 1.14", "Zn 3.43 0.20 0.01 1.11", "Zn 0.03 -3.43 4.02 1.15", "Zn -0.12 -3.45 0.01 1.15", "Zn -3.57 0.24 4.02 1.11", "Zn -1.24 3.49 4.02 1.16", "Zn -1.28 3.50 0.01 1.16", "Se 3.92 -0.92 6.00 -1.15", "Se 3.92 -0.92 2.03 -1.15", "Se 3.21 2.44 4.02 -1.16", "Zn 2.20 3.43 5.98 1.16", "Zn 2.20 3.43 2.05 1.16", "Se -4.00 -0.89 1.99 -1.16", "Se -4.00 -0.89 6.05 -1.16", "Se 3.22 2.55 0.01 -1.16", "Se -3.45 2.48 0.01 -1.16", "Se 1.19 -4.12 1.98 -1.14", "Se 1.19 -4.12 6.06 -1.14", "Se -3.49 2.60 4.02 -1.16"]}}, "notes_on_the_results": {"doubts": ["A core is split or spread over 7 Å, so its parts lie nearer to the other dislocation than its middle does, and its energy depends on this cell more than a compact one's.", "In HSE06 the lowest form's Se core, which has taken electrons from the Zn core, narrows the gap by 1.46 eV, about 680% more than the 0.186 eV from luminescence (Worschech et al., 1999)."]}, "run_times": ["r²SCAN relaxations of a clean dipole's atoms and cell, in the DFT code, 4 runs (288 atoms): 1,047 to 1,828 s each on 16 vCPUs (AMD EPYC).", "r²SCAN single point of a clean dipole, with a search for lower electronic states, in the DFT code (288 atoms): 28 s on one H100.", "HSE06 single point of a clean dipole, with a search for lower electronic states, in the DFT code (288 atoms): 40 s on one H200.", "dielectric-dependent r²SCAN hybrid single point of a clean dipole, with a search for lower electronic states, in the DFT code (288 atoms): 64 s on one H200.", "r²SCAN relaxations of the stacking fault alone, in the DFT code (12 atoms): 63 s on 8 vCPUs (AMD EPYC).", "a search for other forms of the cores, with the learned potential PET-MAD, 2 runs (288 atoms): 511 to 520 s each on 16 vCPUs (AMD EPYC).", "r²SCAN single point of the perfect supercell, with a search for lower electronic states, in the DFT code (288 atoms): 22 s on one H200.", "HSE06 single point of the perfect supercell, with a search for lower electronic states, in the DFT code (288 atoms): 31 s on one H100.", "dielectric-dependent r²SCAN hybrid single point of the perfect supercell, with a search for lower electronic states, in the DFT code (288 atoms): 44 s on one H200."]}